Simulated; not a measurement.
{"formula": "ScGe0.5Ga0.5", "space_group": "Cmcm", "property": "random alloy", "of": {"alloy": "ScGe1-xGax", "x": 0.5}, "method": {"name": "r²SCAN on a special quasirandom cell of 60 atoms, at 0 K and without the entropy of mixing", "program": "The DFT code, and icet 4.0 for the arrangement", "known_error": "We have no test on such alloys, and in our tests on eight alloys of two metals, the mixing energy missed the measured or fitted one by 17 meV per atom on average, and by 48 in Cu–Au."}, "notes": ["The cell's spins were started in the ferromagnetic order that was found for ScGa. No other start was tried, so a lower state may exist, and a real alloy's spins may be disordered. The mixing energy is taken from each end member's own lowest state, which for ScGe has no moments.", "The distances are means over each shared site's 9 nearest atoms."], "structure": {"cell": {"a": 4.048, "b": 10.104, "c": 3.806}, "sites": [["Sc", "4c", 0, 0.1373, 0.25], [{"Ge": 0.5, "Ga": 0.5}, "4c", 0, 0.4157, 0.25]], "relaxed_in": "r²SCAN", "starting_structure": "one between the relaxed ScGe and ScGa, both begun in the structure of ScGe, which is a calculated one from the Materials Project"}, "values": {"mixing_energy_meV_per_atom": -22.1, "interaction_parameter_eV_per_shared_site": -0.177, "formation_energy_eV_per_atom": -0.811, "net_spin_moment_μB_per_atom": 0.0, "density_g_per_cm3": 4.96, "volume_Å3_per_atom": 19.46, "volume_above_vegards_law_percent": -0.1, "mean_nearest_neighbour_distances_Å": {"Sc–Ge": 2.88, "Sc–Ga": 2.89, "Ge–Ge": 2.61, "Ge–Ga": 2.55, "Ga–Ga": 2.52}}, "ground_state": {"method": "r²SCAN", "program": "dft", "energy_above_hull_meV_per_atom": 16}, "notes_on_the_results": {"notes": ["Among measured and predicted phases the hull is of Sc11Ga2Ge8 (I4/mmm), ScGa (Cmcm) and Sc3Ga5 (Pnma), and lies 38 meV per atom below the end members in this structure, from which the mixing energy is taken.", "The mixing energy takes the end members on the cell's own k-points, and would be −22.2 meV per atom with them on their usual meshes. In our tests on small cells of metals, the k-points left errors of up to 4 meV per atom in the mixing energy.", "The cell ended with next to no moment.", "The structure is the supercell's average, in ScGe's symmetry, and the atoms lie up to 0.05 Å from its sites. A learned potential took the relaxation's first steps, and DFT finished it.", "The formation energy is relative to hcp Sc (ferromagnetic in r²SCAN, unlike the real metal; the moments lower that metal by about 40 meV per Sc atom), diamond Ge and α-Ga.", "Another structure of this formula, one from OQMD in space group P2_1/m, lies 13 meV per atom below the crystal. That structure has a formation energy of −0.824 eV per atom and 19.5 Å³ per atom, and is listed with 8 atoms in its primitive cell. On its own mesh of k-points, that structure's gap is zero in r²SCAN."]}, "run_times": {"this_property": ["r²SCAN single point, 4 runs (4 atoms): from 4 s (400 k-points, light settings) to 10 s (400 k-points, spin-polarised, light settings) on 4 vCPUs, summing to 30 s.", "r²SCAN relaxation (4 atoms, 480 k-points, 5 steps): 6 s on 4 vCPUs (AMD EPYC 9R45).", "r²SCAN relaxation (4 atoms, 2,880 k-points, 5 steps): 9 s on 16 vCPUs (AMD EPYC).", "r²SCAN single point with band energies (4 atoms, 576 k-points, bands at 462 k-points): 25 s on 4 vCPUs (Intel Xeon Platinum 8488C).", "The learned potential PET-MAD, first guess at the structure, which DFT may not use (4 atoms): 9 s on 4 vCPUs (AMD EPYC).", "r²SCAN single point, 8 runs: from 5 s (4 atoms, 400 k-points, light settings) to 20 s (8 atoms, 200 k-points, spin-polarised, light settings) on 4 vCPUs (Intel Xeon), summing to 1.8 min.", "r²SCAN single point, 5 runs: from 11 s (8 atoms, 240 k-points, spin-polarised, light settings) to 7.6 min (60 atoms, 100 k-points) on 16 vCPUs, summing to 8.9 min.", "r²SCAN relaxation, 5 runs: from 16 s (4 atoms, 2,646 k-points, spin-polarised, 5 steps) to 29 min (60 atoms, 48 k-points, spin-polarised, 4 steps) on 16 vCPUs, summing to 47 min.", "r²SCAN single point with band energies (4 atoms, 2,646 k-points, bands at 428 k-points, spin-polarised): 24 s on 16 vCPUs (Intel Xeon).", "The learned potential PET-OMat, relaxations of the shaken end members, with the choice of their supercell (60 atoms): 25 s on 4 vCPUs (Intel Xeon).", "icet and the learned potential PET-OMat, search for a special quasirandom structure, and its relaxation to start DFT from (60 atoms): 32 s on 4 vCPUs (Intel Xeon).", "Together these used 15 vCPU-hours.", "Its runs, timed or not, include those on its pure end members."]}}